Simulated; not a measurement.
{"formula": "Sr4Hf3O10", "space_group": "I4/mmm", "property": "Seebeck coefficient against doping and temperature", "of": {"carriers": "holes"}, "method": {"name": "Boltzmann equation at a constant relaxation time, on r²SCAN's bands with spin–orbit coupling", "program": "The DFT code and BoltzTraP2 26.3.1", "known_error": "In our only tests with gaps over 1 eV in r²SCAN, on three oxides and TiCoSb, whose gaps reach 2.2 eV, it fell short of all 14 measured coefficients, typically by a third. Our checks add no k-points between the lines that a note describes, so a value can occasionally be off by several times what they show, above all where many bands cross near an edge, as in a supercell."}, "notes": ["Each mass is that of one parabolic band with as many holes and the same conductivity or Seebeck coefficient.", "The values without an axis are for grains of all orientations side by side.", "While one sign of carrier conducts, the coefficient depends on how the relaxation time changes with energy, and not on its length. The second set of values has scattering in proportion to the density of states, which in doped crystals missed measurements by more, nearly always falling short, and sometimes had the wrong sign.", "Doping only moves the Fermi level in the static crystal's bands, which is crude at 10²¹ per cm³. Phonon drag and polarons are left out, and whether the crystal can be so doped or so heated isn't calculated.", "The remaining notes are on the crystal's structure and ground state.", "The gap in r²SCAN is typically 20 to 30% too narrow, by our tests."], "caution": "Some of these results are doubtful; see the notes after them.", "structure": {"cell": {"a": 4.112, "c": 29.123}, "sites": [["Sr", "4e", 0, 0, 0.2957], ["Sr", "4e", 0, 0, 0.4303], ["Hf", "2a", 0, 0, 0], ["Hf", "4e", 0, 0, 0.1424], ["O", "4c", 0, 0.5, 0], ["O", "4e", 0, 0, 0.0708], ["O", "4e", 0, 0, 0.2132], ["O", "8g", 0, 0.5, 0.1409]], "relaxed_in": "r²SCAN", "starting_structure": "a calculated one from the Materials Cloud three-dimensional crystals database, as copied in the data set Massive Atomic Diversity"}, "values": {"net_doping_per_cm3": [1e+18, 1e+19, 1e+20, 1e+21], "seebeck_coefficient_microvolt_per_K": {"300 K": [655, 458, 271, 142], "600 K": [786, 588, 392, 208], "900 K": [841, 643, 445, 252]}, "seebeck_coefficient_with_scattering_by_density_of_states_microvolt_per_K": {"300 K": [564, 367, null, 64], "600 K": [695, 497, 303, 139], "900 K": [767, 569, 372, 188]}, "seebeck_coefficient_by_axis_microvolt_per_K": {"a": {"300 K": [677, 480, 292, 152], "600 K": [798, 600, 403, 215], "900 K": [850, 651, 453, 259]}, "c": {"300 K": [null, null, null, null], "600 K": [null, null, null, null], "900 K": [null, null, null, null]}}, "conductivity_over_relaxation_time_1e18_per_ohm_m_s": {"300 K": [0.011, 0.11, 1.0, 8.1], "600 K": [0.0081, 0.081, 0.8, 7.5], "900 K": [0.0069, 0.069, 0.69, 6.6]}, "conductivity_over_relaxation_time_by_axis_1e18_per_ohm_m_s": {"a": {"300 K": [0.0094, 0.094, 0.91, 8.1], "600 K": [0.008, 0.08, 0.8, 7.7], "900 K": [0.0071, 0.071, 0.71, 6.9]}, "c": {"300 K": [null, null, null, null], "600 K": [null, null, null, null], "900 K": [null, null, null, null]}}, "fermi_level_below_the_valence_band_top_eV": {"300 K": [-0.13, -0.07, -0.01, 0.07], "600 K": [-0.34, -0.22, -0.1, 0.04], "900 K": [-0.57, -0.39, -0.21, -0.02]}, "conductivity_mass_in_electron_masses": {"300 K": [2.6, 2.6, 2.7, 3.5], "600 K": [3.5, 3.5, 3.5, 3.8], "900 K": [4.1, 4.1, 4.1, 4.3]}, "seebeck_mass_in_electron_masses": {"300 K": [3.5, 3.5, 3.7, 5.6], "600 K": [4.8, 4.8, 4.9, 5.2], "900 K": [4.9, 4.9, 4.9, 5.0]}, "highest_power_factor_over_relaxation_time_1e10_W_per_m_K2_s": {"300 K": 16, "600 K": 32, "900 K": 42}, "doping_at_that_power_factor_per_cm3": {"300 K": 1e+21, "600 K": 1e+21, "900 K": 1e+21}, "seebeck_coefficient_at_that_power_factor_microvolt_per_K": {"300 K": 142, "600 K": 208, "900 K": 252}, "gap_of_these_bands_eV": 4.27}, "ground_state": {"method": "r²SCAN", "program": "dft", "energy_above_hull_meV_per_atom": 30, "magnetic_order": "none"}, "notes_on_the_results": {"notes": ["The bands have a gap of 4.27 eV, against a gap of 4.30 eV without spin–orbit coupling.", "The sums count the calculated bands' states within 1.2 eV of the band edges, with BoltzTraP2's limit on the Fermi function's argument (fd._FD_XMAX) set to 60. For the second set, our script finds the mean squared velocity at each energy in bins of 0.005 meV, on up to eight randomly shifted k-meshes.", "BoltzTraP2 interpolated the bands from 186 k-points that symmetry leaves distinct, and misses further points near the edges by about 1 meV. The crystal's lattice planes lie up to 14.6 Å apart, so each k-point near a band edge was put on a line of 12 across the zone, at right angles to those planes. As a check, the sums were repeated with lines of half as many, and with a Fourier series that is smoother from one line to the next, each time with other random shifts. That changes the given tables of Seebeck coefficients and conductivities by 4% or less, with a coefficient's size taken as at least 86 μV/K and at most 500. Any that it changes by over 5%, or doesn't give, is null, as is an axis's coefficient wherever its conductivity is. So is any mass or power factor that rests on one, or itself changes by over 10%, or whose best doping isn't settled.", "The highest power factor is sought among the dopings of 10¹⁷ to 10²¹ per cm³ that give the coefficient the carriers' own sign, and leave the Fermi level within 0.5 eV of the gap. At 300, 600 and 900 K it is still rising at one of those limits.", "The remaining notes are on the crystal's structure and ground state.", "Another structure of this formula, one from the Materials Project in space group Cmce, lies 20 meV per atom below the crystal."]}, "run_times": {"this_property": ["r²SCAN+SOC single point with band energies, 4 runs (17 atoms, 49 k-points): from 38 s (bands at 8 k-points) to 7.2 min (bands at 136 k-points) on 16 vCPUs, summing to 11 min.", "BoltzTraP2, band interpolation and Boltzmann transport, 3 runs (17 atoms, 23 bands): from 23 s (107 irreducible k-points) to 28 s (186 irreducible k-points) on 4 vCPUs (AMD EPYC), summing to 78 s.", "Together these used 2.9 vCPU-hours."]}}